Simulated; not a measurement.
{"formula": "TiAl3", "space_group": "I4/mmm", "property": "dilute substitutional solute", "of": {"solute": "Mg"}, "method": {"name": "r²SCAN supercell, relaxed in a fixed cell and corrected for its strain", "program": "dft", "known_error": "In pure non-magnetic metals, plain r²SCAN missed 22 measured heats of solution by 0.13 eV on average and up to 0.5, 32 changes of volume by 0.6 Å³ and up to 3.8, with transition metals' the worst, and 18 bindings with a vacancy by 0.07 eV and up to 0.2, and all three heats at saturation were 0.3 to 0.7 eV too high; no compound was checked."}, "notes": ["One atom of Mg took the place of one of Ti or Al in a supercell of 80 atoms that repeats every 8.6 Å, and the atoms were relaxed in the fixed cell. Each of seven unlike sites was calculated.", "An element's sites are numbered in the order in which the structure lists them."], "structure": {"cell": {"a": 3.853, "c": 33.607}, "sites": [["Ti", "4e", 0, 0, 0.0583], ["Ti", "4e", 0, 0, 0.3135], ["Al", "4c", 0, 0.5, 0], ["Al", "4d", 0, 0.5, 0.25], ["Al", "4e", 0, 0, 0.1873], ["Al", "4e", 0, 0, 0.4377], ["Al", "8g", 0, 0.5, 0.1236]], "relaxed_in": "r²SCAN", "starting_structure": "a calculated one from the Materials Cloud three-dimensional crystals database, as copied in the data set Massive Atomic Diversity"}, "values": {"replaces": "Ti", "site": ["Ti", "4e", 0, 0, 0.3135], "heat_of_solution_from_its_element_eV": 0.41, "chemical_potential_of_the_replaced_atom_for_that_heat_from_its_element_eV": -1.75, "heat_of_solution_at_saturation_eV": 0.5, "change_of_volume_Å3_per_solute_atom": 6.0}, "ground_state": {"method": "r²SCAN", "program": "dft", "energy_above_hull_meV_per_atom": 0, "magnetic_order": "none"}, "notes_on_the_results": {"notes": ["Its heat of solution on Ti2 is 0.41 eV, counted from hcp Mg (space group P6_3/mmc). That is for the growth of the host that favours the solute most, with a chemical potential, counted from the element at 0 K, of −1.75 eV for Ti, in equilibrium with elemental Al. The heat would be 0.45 eV on Ti1, 0.51 eV on Al4, 0.60 eV on Al3, 0.67 eV on Al5, 0.73 eV on Al1 and 0.79 eV on Al2, in the growth that favours each. So those differences needn't be site preferences. The Mg prefers the site of Ti2 to that of Al4 by 0.45 eV where the host is grown poorest in Ti, and the site of Al4 to that of Ti2 by 0.92 eV where it is poorest in Al. At saturation the heat on Ti2 is 0.50 eV, with chemical potentials, counted from the elements at 0 K, of −0.01 eV for Mg and −1.67 eV for Ti, in equilibrium with solid Mg₃Al₂ from OQMD and solid Mg₃Ti₂Al₁₈ from the Materials Project. That heat depends on how stable solid Mg₃Al₂ really is, for which only a predicted structure was used. The higher the heat at saturation, the less dissolves.", "With the Mg on Ti2, relaxing moves the nearest atoms: 12 Al by 0.05 Å outwards. The Mg stays on the site, and as nearest neighbours has 12 Al at 2.78 to 2.92 Å. By the cell's stress and the host's bulk modulus, each atom of Mg would swell the crystal by 6.0 Å³, or 38% of a mean atom's volume. This state has no moments, and no run started with one on the solute.", "On Ti1 the Mg would change the volume by +5.8 Å³, and has 12 Al at 2.77 to 2.88 Å. On Al4 it would change the volume by +4.7 Å³, and has 4 Ti at 2.80 Å and 8 Al at 2.81 to 2.88 Å. On Al3 it would change the volume by +4.9 Å³, and has 4 Ti at 2.80 Å and 8 Al at 2.88 Å. On Al5 it would change the volume by +5.4 Å³, and has 8 Al at 2.76 to 2.88 Å and 4 Ti at 2.91 to 2.96 Å.", "No site between the atoms was calculated. Each cell was relaxed again after the Mg had been pushed 0.3 Å off its place, so that no symmetry could hold it. That gained no more than 0.02 eV. A lower form may still have been missed. Zero-point motion and the entropy of vibrations are left out."]}, "run_times": {"this_property": ["Choice of a supercell: 3 s on 16 vCPUs (AMD EPYC).", "r²SCAN single point, 17 runs: from 40 s (16 atoms, 700 k-points) to 4.8 min (80 atoms, 140 k-points) on 16 vCPUs (AMD EPYC), summing to 41 min.", "r²SCAN relaxation in a fixed cell, 21 runs (80 atoms, 18 k-points): from 36 s (4 steps) to 86 s (5 steps) on 16 vCPUs (AMD EPYC), summing to 22 min.", "Together these used 17 vCPU-hours.", "Its runs, timed or not, include those on the perfect crystal, but not any shared ones behind its elements' energies and its competing phases."]}}